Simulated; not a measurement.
{"material": "amorphous P₀.₇Sn₀.₃O₂.₃₅ on InP", "family": "amorphous insulators on silicon, germanium and other cubic channels", "design": {"channel": "InP", "host": "P", "guest": "Sn", "share": 0.3, "nitrogen": 0}, "what": "one cell of amorphous P₀.₇Sn₀.₃O₂.₃₅", "formula": "Sn10O80P24", "method": "Quenched from the melt with the learned potential PET-MAD, which also gave the vibrations, and relaxed with its cell in r²SCAN (our DFT code). The gap with vibrations is from one snapshot, so its difference from the gap at rest is noisy. A gap is at Γ. It passes over one filled level for every 20 anions, and up to as many empty ones that are spread over fewer than ten atoms. The optical permittivity is from r²SCAN in VASP.", "check_against_measurements": {"summary": "This method failed its check, against internal photoemission from one group on 12 channels and photoemission from seven groups on silicon. Between channels, a change in the insulator's conduction edge over the channel's valence edge was 0.68 eV off (root mean square), where 0.5 was allowed and predicting no change gives 0.70. A change of insulator was 0.69 eV off for electrons, against 0.64, and 0.87 for holes, against 0.92. Without silica, both were about twice as far off as predicting no change. Against internal photoemission, the conduction edges of insulators other than silica lay 0.5 eV too low on silicon, on average, and 0.5 eV too high on germanium. Barriers for holes were 0.7 eV too high on average, and Al₂O₃'s and HfO₂'s on silicon 0.9 to 2.3 eV too high. Nine of the alloy channels weren't compared, SiGe among them. The channel's gap, which the barrier for electrons subtracts, is unchecked, as are the density, the permittivity and the bonds.", "properties": {}}, "caveats": ["By our own rule, a cell is partly crystallised if its cations' strongest Bragg peak is over half a perfect crystal's. Glassy ones have 0.15 to 0.4 of it, and some lie between.", "The hybrid's gaps of these glasses can miss those of real films by about 2 eV either way. Silica's is 9.9 eV against a measured 8.9 (Afanas'ev and Stesmans, 2000)."], "quench_ps": 14.4, "partly_crystallised": false, "density_g_cm3": 2.564, "optical_permittivity_zz": 2.102, "gap_ev": {"r2scan": 3.226, "hse06": 4.364, "dielectric_dependent_pbe0": 7.546, "dielectric_dependent_pbe0_with_vibrations": 7.068}, "cations": {"P": {"anions_around": 4.0, "median_bond_angstrom": 1.549}, "Sn": {"anions_around": 5.5, "median_bond_angstrom": 2.04}}, "largest_force_left_ev_angstrom": 0.041, "structure_from_learned_potential": {"lattice_angstrom": [[12.653, 0.0, 0.0], [0.0, 12.653, 0.0], [0.0, 0.0, 12.653]], "sites_fractional": [["P", 0.6084, 0.5561, 0.6799], ["O", 0.5104, 0.9077, 0.0382], ["O", 0.5669, 0.2108, 0.1173], ["O", 0.733, 0.8233, 0.6612], ["O", 0.7304, 0.1698, 0.2207], ["O", 0.2195, 0.7432, 0.9591], ["P", 0.2782, 0.6813, 0.5438], ["P", 0.0659, 0.1239, 0.0615], ["O", 0.6138, 0.3307, 0.2713], ["O", 0.6002, 0.9835, 0.6238], ["O", 0.0829, 0.3601, 0.9538], ["O", 0.8989, 0.4422, 0.7405], ["O", 0.2, 0.9651, 0.651], ["O", 0.9901, 0.5606, 0.2036], ["O", 0.1586, 0.628, 0.1207], ["O", 0.2827, 0.4778, 0.8606], ["O", 0.1169, 0.4253, 0.1387], ["O", 0.2871, 0.2793, 0.8602], ["O", 0.0052, 0.7196, 0.5403], ["O", 0.1283, 0.8746, 0.1126], ["P", 0.2315, 0.6411, 0.3306], ["P", 0.8746, 0.3262, 0.7851], ["O", 0.8273, 0.3334, 0.8962], ["O", 0.7302, 0.3282, 0.106], ["P", 0.2903, 0.3724, 0.779], ["P", 0.5682, 0.4569, 0.873], ["O", 0.2271, 0.7883, 0.5127], ["O", 0.8805, 0.9025, 0.5103], ["O", 0.1028, 0.5906, 0.8054], ["O", 0.1715, 0.5309, 0.2892], ["O", 0.3031, 0.0639, 0.3824], ["O", 0.6284, 0.2245, 0.9372], ["O", 0.1069, 0.9537, 0.8218], ["O", 0.6241, 0.9546, 0.19], ["Sn", 0.7908, 0.4376, 0.0131], ["Sn", 0.0795, 0.7448, 0.0358], ["O", 0.3284, 0.6656, 0.2753], ["O", 0.3876, 0.6814, 0.577], ["O", 0.6449, 0.4784, 0.9613], ["P", 0.8368, 0.5496, 0.7695], ["P", 0.3202, 0.7191, 0.9011], ["O", 0.5886, 0.8029, 0.5111], ["Sn", 0.5258, 0.9483, 0.4834], ["O", 0.2889, 0.9594, 0.0298], ["O", 0.6902, 0.0658, 0.7802], ["O", 0.5954, 0.3693, 0.798], ["Sn", 0.8785, 0.773, 0.6107], ["P", 0.6691, 0.7534, 0.5837], ["O", 0.4254, 0.9161, 0.3523], ["O", 0.9529, 0.8655, 0.7255], ["P", 0.8568, 0.9113, 0.3901], ["P", 0.9249, 0.6195, 0.1056], ["Sn", 0.4149, 0.9687, 0.9279], ["Sn", 0.2623, 0.9603, 0.5011], ["O", 0.5686, 0.4864, 0.5997], ["P", 0.3514, 0.498, 0.9591], ["O", 0.1153, 0.1417, 0.9528], ["O", 0.9639, 0.0723, 0.0693], ["Sn", 0.1274, 0.253, 0.8378], ["P", 0.2153, 0.9582, 0.1227], ["P", 0.0442, 0.3523, 0.0654], ["O", 0.27, 0.9393, 0.23], ["P", 0.5813, 0.0345, 0.729], ["O", 0.7879, 0.2765, 0.7154], ["O", 0.4639, 0.1169, 0.9737], ["O", 0.8162, 0.5697, 0.1048], ["O", 0.7561, 0.6892, 0.5288], ["O", 0.4206, 0.073, 0.2158], ["O", 0.9406, 0.7374, 0.127], ["O", 0.1959, 0.6298, 0.6289], ["O", 0.7071, 0.8587, 0.0308], ["O", 0.5156, 0.9656, 0.8034], ["O", 0.9748, 0.2629, 0.7802], ["O", 0.1754, 0.3681, 0.7346], ["O", 0.729, 0.5293, 0.7096], ["O", 0.3814, 0.6223, 0.9497], ["Sn", 0.0651, 0.8112, 0.4318], ["O", 0.531, 0.1492, 0.7165], ["O", 0.0667, 0.2421, 0.1164], ["O", 0.3931, 0.81, 0.8891], ["O", 0.2881, 0.6796, 0.7873], ["O", 0.6474, 0.0509, 0.0209], ["O", 0.1229, 0.9523, 0.437], ["O", 0.3981, 0.9599, 0.5691], ["O", 0.823, 0.5501, 0.8872], ["O", 0.1291, 0.7786, 0.7399], ["O", 0.6056, 0.0571, 0.4115], ["O", 0.5556, 0.5559, 0.7979], ["O", 0.0126, 0.8051, 0.9049], ["O", 0.1381, 0.719, 0.3251], ["O", 0.2454, 0.6037, 0.4498], ["O", 0.3129, 0.4685, 0.0623], ["P", 0.1708, 0.6595, 0.7448], ["P", 0.6628, 0.2675, 0.1891], ["O", 0.9927, 0.5997, 0.0071], ["O", 0.3808, 0.3886, 0.71], ["O", 0.1577, 0.0695, 0.1316], ["O", 0.4609, 0.4417, 0.9308], ["P", 0.5732, 0.1482, 0.0128], ["O", 0.8591, 0.0289, 0.3525], ["P", 0.0444, 0.8496, 0.7986], ["P", 0.1982, 0.0193, 0.7567], ["Sn", 0.7058, 0.0331, 0.2981], ["P", 0.1111, 0.5397, 0.1841], ["O", 0.7448, 0.878, 0.3586], ["O", 0.1538, 0.1295, 0.7419], ["O", 0.8888, 0.6439, 0.7214], ["O", 0.932, 0.3865, 0.081], ["P", 0.367, 0.0078, 0.2941], ["O", 0.6027, 0.6781, 0.6618], ["O", 0.2974, 0.0134, 0.8223], ["Sn", 0.6543, 0.2225, 0.7828], ["P", 0.6262, 0.9303, 0.0706], ["O", 0.9437, 0.8442, 0.3353]]}, "structure_after_r2scan": {"lattice_angstrom": [[12.855, -0.098, -0.422], [-0.098, 12.484, 0.31], [-0.422, 0.31, 12.98]], "sites_fractional": [["P", 0.6049, 0.5667, 0.6908], ["O", 0.5125, 0.903, 0.0283], ["O", 0.5756, 0.2126, 0.1009], ["O", 0.7373, 0.8385, 0.6517], ["O", 0.7165, 0.1749, 0.2366], ["O", 0.2274, 0.7331, 0.9551], ["P", 0.2697, 0.6716, 0.5533], ["P", 0.0695, 0.1199, 0.0635], ["O", 0.6168, 0.3543, 0.232], ["O", 0.585, 0.9913, 0.6237], ["O", 0.0869, 0.3629, 0.9532], ["O", 0.8937, 0.4494, 0.7449], ["O", 0.2, 0.9908, 0.6389], ["O", 0.0056, 0.553, 0.1955], ["O", 0.172, 0.6296, 0.125], ["O", 0.2841, 0.4718, 0.886], ["O", 0.1337, 0.4249, 0.1352], ["O", 0.2768, 0.2711, 0.8764], ["O", 0.9935, 0.713, 0.5467], ["O", 0.1418, 0.8737, 0.0897], ["P", 0.2166, 0.64, 0.347], ["P", 0.8713, 0.3298, 0.7884], ["O", 0.8376, 0.3306, 0.8986], ["O", 0.751, 0.313, 0.1024], ["P", 0.2852, 0.3726, 0.8021], ["P", 0.5714, 0.4573, 0.8772], ["O", 0.2183, 0.7796, 0.5158], ["O", 0.8799, 0.9, 0.5001], ["O", 0.0995, 0.5883, 0.8054], ["O", 0.1802, 0.5257, 0.2928], ["O", 0.2849, 0.0425, 0.3691], ["O", 0.6478, 0.2193, 0.9327], ["O", 0.1204, 0.9511, 0.8079], ["O", 0.6003, 0.9638, 0.1909], ["Sn", 0.8036, 0.4301, 0.0116], ["Sn", 0.0916, 0.7396, 0.0243], ["O", 0.3063, 0.6923, 0.3043], ["O", 0.3777, 0.6722, 0.5918], ["O", 0.6557, 0.4696, 0.9613], ["P", 0.8344, 0.5541, 0.7748], ["P", 0.3225, 0.7168, 0.8973], ["O", 0.5816, 0.8075, 0.5142], ["Sn", 0.5156, 0.9517, 0.4842], ["O", 0.2999, 0.9642, 0.0176], ["O", 0.6821, 0.0704, 0.7766], ["O", 0.5853, 0.371, 0.8029], ["Sn", 0.8751, 0.7756, 0.609], ["P", 0.6671, 0.7621, 0.5875], ["O", 0.4308, 0.9193, 0.3484], ["O", 0.9612, 0.8701, 0.7125], ["P", 0.8452, 0.9049, 0.3828], ["P", 0.9403, 0.6153, 0.0969], ["Sn", 0.4175, 0.9717, 0.9168], ["Sn", 0.2491, 0.9515, 0.4972], ["O", 0.5567, 0.5014, 0.6125], ["P", 0.3677, 0.4986, 0.9721], ["O", 0.0865, 0.1372, 0.9482], ["O", 0.9758, 0.0651, 0.0941], ["Sn", 0.1184, 0.2533, 0.8413], ["P", 0.2294, 0.9565, 0.1053], ["P", 0.0576, 0.3518, 0.0628], ["O", 0.2845, 0.9298, 0.2124], ["P", 0.5726, 0.041, 0.7248], ["O", 0.7784, 0.2862, 0.7211], ["O", 0.4768, 0.119, 0.9583], ["O", 0.833, 0.5641, 0.0954], ["O", 0.7455, 0.6916, 0.5394], ["O", 0.408, 0.0905, 0.226], ["O", 0.9582, 0.7347, 0.1126], ["O", 0.1886, 0.6209, 0.6346], ["O", 0.7036, 0.8525, 0.0708], ["O", 0.5101, 0.9691, 0.7974], ["O", 0.9685, 0.2673, 0.7777], ["O", 0.1724, 0.3773, 0.7507], ["O", 0.7235, 0.5325, 0.7197], ["O", 0.3928, 0.6251, 0.9491], ["Sn", 0.0472, 0.7992, 0.4326], ["O", 0.5246, 0.1581, 0.7098], ["O", 0.0851, 0.2384, 0.1123], ["O", 0.3864, 0.8148, 0.8784], ["O", 0.2854, 0.6715, 0.7896], ["O", 0.6527, 0.0456, 0.0256], ["O", 0.1071, 0.9419, 0.4376], ["O", 0.3886, 0.9502, 0.5593], ["O", 0.8291, 0.5491, 0.8897], ["O", 0.1322, 0.777, 0.7308], ["O", 0.6055, 0.0559, 0.4168], ["O", 0.5597, 0.5628, 0.805], ["O", 0.0254, 0.8013, 0.8899], ["O", 0.1112, 0.6981, 0.3399], ["O", 0.2361, 0.5926, 0.463], ["O", 0.3471, 0.4727, 0.0782], ["P", 0.168, 0.6545, 0.7447], ["P", 0.6664, 0.2728, 0.1772], ["O", 0.005, 0.5955, 0.0038], ["O", 0.3742, 0.3917, 0.7397], ["O", 0.1763, 0.0687, 0.1143], ["O", 0.4704, 0.4447, 0.9362], ["P", 0.5851, 0.1471, 0.0044], ["O", 0.8461, 0.023, 0.3396], ["P", 0.0537, 0.8486, 0.7861], ["P", 0.1994, 0.0316, 0.746], ["Sn", 0.6883, 0.0299, 0.3017], ["P", 0.1248, 0.5364, 0.1834], ["O", 0.7315, 0.8711, 0.3593], ["O", 0.1458, 0.1389, 0.7419], ["O", 0.8825, 0.6527, 0.7281], ["O", 0.948, 0.3819, 0.0795], ["P", 0.3614, 0.006, 0.2902], ["O", 0.6077, 0.6913, 0.6735], ["O", 0.3011, 0.0269, 0.8107], ["Sn", 0.6482, 0.2286, 0.7808], ["P", 0.6208, 0.928, 0.0815], ["O", 0.9244, 0.8331, 0.3337]]}, "run_times": ["r²SCAN and HSE06 on the channel's crystal in our DFT code (8 atoms): 28 s on 16 vCPUs (AMD EPYC).", "melt, quench and vibrations of the glass with PET-MAD, 6 runs (114 atoms): 1,634 to 2,052 s each on 4 vCPUs (AMD EPYC, Intel Xeon).", "r²SCAN relaxation of the glass in our DFT code, 6 runs (114 atoms): 377 to 1,208 s each on 16 vCPUs (AMD EPYC, Intel Xeon).", "levels of the glass in our DFT code, once with HSE06 and twice with dielectric-dependent PBE0, 6 runs (114 atoms): 309 to 858 s each on 16 vCPUs (AMD EPYC, Intel Xeon).", "melt and quench of the insulator on the channel with PET-MAD, 10 runs (254 atoms): 630 to 1,626 s each on 16 vCPUs (AMD EPYC, Intel Xeon).", "r²SCAN relaxation of the stack in our DFT code, 10 runs (254 atoms): 309 to 1,168 s each on 16 vCPUs (AMD EPYC, Intel Xeon)."]}